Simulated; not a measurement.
{"formula": "KScO2", "space_group": "P6_3/mmc", "property": "effective masses", "method": {"name": "r²SCAN without spin–orbit coupling or phonons, as the bare bands' conductivity masses, averaged over each edge's carriers at 300 K", "program": "The DFT code and BoltzTraP2 26.3.1", "known_error": "In our tests against HSE06 with spin–orbit coupling, r²SCAN's mean masses were 8% off for the electrons of 12 semiconductors and 13% off for the holes of nine, which were mostly too light."}, "notes": ["A carrier's mass is the harmonic mean over directions.", "The distance to the next band is the least at one k-point, among the states within 0.1 eV of the edge.", "The remaining notes are on the crystal's structure and ground state.", "The gap in r²SCAN is typically 20 to 30% too narrow, by our tests."], "structure": {"cell": {"a": 3.211, "c": 12.209}, "sites": [["K", "2c", "1/3", "2/3", 0.25], ["Sc", "2a", 0, 0, 0], ["O", "4f", "1/3", "2/3", 0.589]], "relaxed_in": "r²SCAN", "starting_structure": "a calculated one from the Open Quantum Materials Database"}, "values": {"electron_mass_mₑ": 0.91, "electron_masses_by_direction_mₑ": {"in the ab plane": 0.89, "along c": 0.95}, "electron_density_of_states_mass_mₑ": 2.0, "effective_density_of_conduction_states_at_300_K_per_cm3": 7.1e+19, "conduction_bottom_at": "M", "distance_to_the_next_conduction_band_eV": 0.31, "hole_mass_mₑ": 2.0, "hole_masses_by_direction_mₑ": {"in the ab plane": 1.4, "along c": 34}, "hole_density_of_states_mass_mₑ": 7.0, "effective_density_of_valence_states_at_300_K_per_cm3": 4.7e+20, "valence_top_at": "Γ", "distance_to_the_next_valence_band_eV": 0.0}, "ground_state": {"method": "r²SCAN", "program": "dft", "energy_above_hull_meV_per_atom": 0, "magnetic_order": "none"}, "notes_on_the_results": {"notes": ["Four bands meet at the valence top, to within 5 meV."]}, "run_times": {"this_property": ["r²SCAN single point with band energies, 5 runs (8 atoms, 98 k-points): from 4 s (bands at 1 k-point) to 8 s (bands at 178 k-points) on 4 vCPUs (Intel Xeon), summing to 31 s.", "r²SCAN single point with band energies, 2 runs (8 atoms, 98 k-points, bands at 320 k-points): 5 s each on 16 vCPUs (Intel Xeon).", "BoltzTraP2, band interpolation and Boltzmann transport (8 atoms, 8 bands, 427 irreducible k-points): 56 s on 4 vCPUs (Intel Xeon).", "Together these used 8.5 vCPU-minutes."]}}